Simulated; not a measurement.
{"formula": "AuInGa4", "space_group": "C2/m", "property": "electric field gradients and quadrupole couplings", "method": {"name": "r²SCAN", "program": "dft", "known_error": "These runs use's own PAW data, which differ from the ground state's."}, "notes": ["The gradients are for atoms at rest. Vzz is the tensor's principal value of largest size. A coupling is the size of eQVzz/h, for the isotope's tabulated quadrupole moment Q (Stone, IAEA, INDC(NDS)-0833, 2021). A site's number counts its element's sites in the structure's order.", "Spin–orbit coupling is left out, which can move the gradients at and beside Au and In. In our tests it moved some heavy elements' by next to nothing, and Bi's in Bi₂Se₃ by over half."], "caution": "Some of these results are doubtful; see the notes after them.", "structure": {"cell": {"a": 14.444, "b": 5.345, "c": 6.313, "beta": 106.96}, "sites": [["Au", "4i", 0.1185, 0, 0.3434], ["In", "4i", 0.3105, 0, 0.6635], ["Ga", "4g", 0, 0.2566, 0], ["Ga", "4i", 0.2226, 0, 0.0514], ["Ga", "8j", 0.0984, 0.2569, 0.6928]], "relaxed_in": "r²SCAN", "starting_structure": "a calculated one from the Alexandria database"}, "values": {"sites": {"Au": {"Vzz_1e21_V_per_m2": -13.6, "asymmetry": 0.26, "Vzz_axis": "at 36° to its shortest bond (to Ga)", "isotope": "197Au", "quadrupole_coupling_size_MHz": 180, "highest_NQR_line_MHz": 91.1}, "In": {"Vzz_1e21_V_per_m2": -5.73, "asymmetry": 0.79, "isotope": "115In", "quadrupole_coupling_size_MHz": 107, "highest_NQR_line_MHz": 16.9}, "Ga1": {"Vzz_1e21_V_per_m2": 4.55, "asymmetry": 0.16, "isotope": "69Ga", "quadrupole_coupling_size_MHz": 18.8, "highest_NQR_line_MHz": 9.45}, "Ga2": {"Vzz_1e21_V_per_m2": -3.26, "asymmetry": 0.49, "isotope": "69Ga", "quadrupole_coupling_size_MHz": 13.5, "highest_NQR_line_MHz": 7.0}, "Ga3": {"Vzz_1e21_V_per_m2": 6.26, "asymmetry": 0.16, "isotope": "69Ga", "quadrupole_coupling_size_MHz": 25.9, "highest_NQR_line_MHz": 13.0}}}, "ground_state": {"method": "r²SCAN", "program": "dft", "energy_above_hull_meV_per_atom": 114, "magnetic_order": "none"}, "notes_on_the_results": {"notes": ["By Löwdin's projections in the DFT code, Au's d orbitals hold 9.54 electrons, and dxy + dx²−y² − (dxz + dyz)/2 − dz² is +0.04, with z along the axis of Vzz. These counts move charge from anions to cations, so they compare only between sites with like neighbours, and to about 0.03 electron. A positive imbalance makes Vzz more positive, but uneven p orbitals, which aren't counted, often outweigh it.", "The gradient at Au is less sure than the known error says. Those of linear gold(I) were 11 to 38% too small, and those of square-planar gold(III) up to 1.9 mm/s off, most of all where the measured one is near zero.", "At In, Ga1, Ga2 and Ga3, a coarser mesh of k-points may change the gradient by up to a quarter, or by 0.04 × 10²¹ V/m² where it is small."]}, "run_times": {"this_property": ["r²SCAN single point with electric field gradients (12 atoms, 800 k-points): 60 s on 4 vCPUs (Intel Xeon).", "r²SCAN single point with electric field gradients on a coarser k-mesh as a check (12 atoms, 420 k-points): 56 s on 4 vCPUs (Intel Xeon).", "r²SCAN single point (12 atoms, 420 k-points): 25 s on 16 vCPUs (AMD EPYC).", "Together these used 14 vCPU-minutes."]}}